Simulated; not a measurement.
{"formula": "Mn3Ga2Al2", "space_group": "C2/m", "property": "plasma frequency and Fermi velocity", "method": {"name": "r²SCAN", "program": "The DFT code and BoltzTraP2 26.3.1", "known_error": "In our tests on 28 metals, its plasma frequencies missed the measured ones by 13% in the median and were mostly too high, most of all in the magnets Fe and FeSn, at 1.7 and 2.6 times the measured."}, "notes": ["BoltzTraP2 interpolated the bands from 293 irreducible k-points. The sums over the Fermi surface are at 300 K, without spin–orbit coupling. The plasma frequency is Drude's, unscreened. All electrons are taken to have one mean free path λ, which isn't calculated. Correlations that make electrons heavier are left out.", "These are the figures of the magnetic order that is given, and can change much with that order.", "The remaining notes are on the crystal's structure and ground state.", "r²SCAN can give a metal moments that are too large, or that the real one lacks, and can choose the wrong order.", "r²SCAN's large moments on Mn made several metals' volumes over 5% too large in our tests."], "structure": {"cell": {"a": 8.371, "b": 3.798, "c": 6.344, "beta": 101.2}, "sites": [["Mn", "2a", 0, 0, 0], ["Mn", "4i", 0.4227, 0, 0.2854], ["Ga", "4i", 0.2897, 0, 0.8614], ["Al", "4i", 0.1366, 0, 0.4236]], "relaxed_in": "r²SCAN", "starting_structure": "a calculated one from the Alexandria database"}, "values": {"plasma_frequency_eV": 2.9, "rms_fermi_velocity_1e5_m_per_s": 3.45, "resistivity_times_mean_free_path_1e-16_ohm_m2": 21.5, "lowest_plasma_frequency_eV": 2.48, "highest_plasma_frequency_eV": 3.15, "resistivity_times_mean_free_path_along_best_axis_1e-16_ohm_m2": 17.8, "resistivity_times_mean_free_path_along_worst_axis_1e-16_ohm_m2": 29.2}, "ground_state": {"method": "r²SCAN", "program": "dft", "energy_above_hull_meV_per_atom": 37, "magnetic_order": "antiferromagnetic"}, "notes_on_the_results": {"notes": ["The plasma frequency is 3.15 eV at 7° from [101], 3.03 along b and 2.48 at 23° from [10−1], with a root mean square of 2.90. On their own k-mesh, these sums have 0.38 states per eV and atom at the Fermi level.", "The resistivity times λ is 17.8 × 10⁻¹⁶ Ω m² at 3° from [101], 20.4 along b and 29.2 at 19° from [10−1], with a harmonic mean of 21.5."]}, "run_times": {"this_property": ["r²SCAN single point with band energies, 3 runs (14 atoms, 432 k-points, spin-polarised): from 22 s (bands at 110 k-points) to 42 s (bands at 293 k-points) on 16 vCPUs (AMD EPYC), summing to 1.7 min.", "BoltzTraP2, band interpolation and Boltzmann transport, 2 runs (14 atoms, 14 bands): 4 s (110 irreducible k-points) and 4 s (293 irreducible k-points) on 4 vCPUs (Intel Xeon).", "Together these used 27 vCPU-minutes."]}}